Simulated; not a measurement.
{"material": "amorphous Mg₀.₆Nb₀.₄O₁.₆ on GaN", "family": "amorphous insulators on GaN and silicon carbide", "design": {"channel": "GaN", "host": "Mg", "guest": "Nb", "share": 0.4, "nitrogen": 0}, "what": "one cell of amorphous Mg₀.₆Nb₀.₄O₁.₆", "formula": "Mg27Nb18O72", "method": "Quenched from the melt with the learned potential PET-MAD, which also gave the vibrations, and relaxed with its cell in r²SCAN (our DFT code). The gap with vibrations is from one snapshot, so its difference from the gap at rest is noisy. A gap is at Γ. It passes over one filled level for every 20 anions, and up to as many empty ones that are spread over fewer than ten atoms. The optical permittivity is from r²SCAN in VASP.", "check_against_measurements": {"summary": "Barriers for holes were compared with 18 photoemission values from three groups, mostly of simple oxides on GaN. A change of insulator within one group's values was 0.63 eV off, against 1.03 eV for predicting no change, but among the metal oxides alone it was hardly better than predicting no change. Barriers for electrons failed the same check (1.6 eV off, no better than no change), and oxynitrides, the interface's own dipole and the other properties are unchecked.", "properties": {"barrier for holes": {"bar": "missed, with an error in a change of 0.63 eV, where 0.5 was allowed and predicting no change gives 1.03", "least_change_taken_as_resolved": "0.65 eV"}}, "failed": {"barrier for electrons": "an error in a change of 1.63 eV, against a bar of 0.50 and 1.60 for predicting no change"}}, "known_limit": "Against 12 measured cases on GaN and SiC, ten of this method's conduction edges were within about 0.8 eV, as often high as low. MgO's was about 3 eV too low, and that of an oxide of Al and Ti 1.5 eV too high. So a change in the barrier for electrons between insulators was no better than predicting none.", "caveats": ["By our own rule, a cell is partly crystallised if its cations' strongest Bragg peak is over half a perfect crystal's. Glassy ones have 0.15 to 0.4 of it, and some lie between.", "The hybrid's gaps of these glasses can miss those of real films by about 2 eV either way. Silica's is 9.9 eV against a measured 8.9 (Afanas'ev and Stesmans, 2000), and MgO's barriers on GaN are 2.3 eV for holes and 0.1 for electrons, against a measured 1.2 and 2.8 (Supardan and colleagues, 2019)."], "quench_ps": 15.3, "partly_crystallised": false, "density_g_cm3": 3.841, "optical_permittivity_zz": 3.614, "gap_ev": {"r2scan": 4.039, "hse06": 5.141, "dielectric_dependent_pbe0": 6.166, "dielectric_dependent_pbe0_with_vibrations": 6.177}, "cations": {"Mg": {"anions_around": 5.074, "median_bond_angstrom": 2.052}, "Nb": {"anions_around": 5.556, "median_bond_angstrom": 1.951}}, "largest_force_left_ev_angstrom": 0.046, "structure_from_learned_potential": {"lattice_angstrom": [[11.457, 0.0, 0.0], [0.0, 11.457, 0.0], [0.0, 0.0, 11.457]], "sites_fractional": [["O", 0.1489, 0.554, 0.6407], ["O", 0.9398, 0.9445, 0.3988], ["O", 0.4779, 0.311, 0.9998], ["O", 0.5457, 0.4832, 0.1948], ["Mg", 0.6329, 0.7406, 0.3763], ["O", 0.3927, 0.3217, 0.3366], ["O", 0.4143, 0.1599, 0.8104], ["Mg", 0.18, 0.522, 0.2097], ["Nb", 0.1157, 0.3237, 0.0593], ["Mg", 0.3738, 0.2389, 0.6488], ["O", 0.3174, 0.5765, 0.4842], ["Mg", 0.8127, 0.5467, 0.5539], ["Mg", 0.9484, 0.5812, 0.0021], ["O", 0.0138, 0.7337, 0.0522], ["Mg", 0.6279, 0.0978, 0.5998], ["O", 0.7987, 0.3638, 0.4941], ["Mg", 0.0601, 0.8008, 0.2027], ["Nb", 0.485, 0.6359, 0.1581], ["Mg", 0.6013, 0.27, 0.8684], ["Mg", 0.3497, 0.8457, 0.2906], ["O", 0.6161, 0.4615, 0.8623], ["O", 0.96, 0.5258, 0.4582], ["O", 0.3325, 0.5258, 0.8331], ["O", 0.6157, 0.6957, 0.7839], ["Mg", 0.1285, 0.5837, 0.4661], ["Nb", 0.0649, 0.7945, 0.9066], ["O", 0.1112, 0.4989, 0.0513], ["O", 0.5643, 0.1216, 0.1651], ["O", 0.6356, 0.6954, 0.2], ["O", 0.4577, 0.0888, 0.6026], ["O", 0.937, 0.9088, 0.9178], ["Mg", 0.4479, 0.7069, 0.8372], ["O", 0.9774, 0.3068, 0.6541], ["Nb", 0.7884, 0.2912, 0.6601], ["Nb", 0.909, 0.6236, 0.322], ["O", 0.0843, 0.6403, 0.2939], ["Nb", 0.996, 0.0261, 0.0184], ["Mg", 0.0161, 0.6581, 0.691], ["O", 0.1782, 0.1271, 0.3177], ["O", 0.2313, 0.3425, 0.7034], ["O", 0.0837, 0.0023, 0.563], ["O", 0.7916, 0.1543, 0.5621], ["O", 0.4588, 0.7137, 0.3422], ["O", 0.423, 0.882, 0.8861], ["O", 0.5647, 0.7734, 0.5397], ["Mg", 0.7621, 0.7568, 0.1002], ["Nb", 0.3049, 0.5128, 0.6665], ["O", 0.4715, 0.6264, 0.9961], ["O", 0.6156, 0.1441, 0.4303], ["O", 0.6201, 0.2585, 0.6756], ["O", 0.9502, 0.3263, 0.1085], ["O", 0.8418, 0.6354, 0.7067], ["Nb", 0.8476, 0.3164, 0.9806], ["Mg", 0.0429, 0.0824, 0.4132], ["Nb", 0.5752, 0.0406, 0.3132], ["O", 0.3134, 0.9501, 0.6881], ["Nb", 0.0983, 0.2749, 0.7682], ["O", 0.2706, 0.187, 0.5155], ["O", 0.2232, 0.3013, 0.9367], ["O", 0.3333, 0.0456, 0.052], ["O", 0.5737, 0.511, 0.4434], ["Mg", 0.6759, 0.8131, 0.6694], ["Mg", 0.4638, 0.4651, 0.9356], ["O", 0.8243, 0.8769, 0.6144], ["Mg", 0.2061, 0.0531, 0.1733], ["O", 0.3859, 0.6704, 0.6733], ["O", 0.1118, 0.1202, 0.7861], ["O", 0.3386, 0.5742, 0.216], ["O", 0.3123, 0.8424, 0.4704], ["O", 0.0248, 0.7309, 0.5217], ["O", 0.6623, 0.9071, 0.3361], ["O", 0.8431, 0.4662, 0.9275], ["O", 0.8808, 0.7697, 0.242], ["O", 0.77, 0.6432, 0.4168], ["Mg", 0.6832, 0.4932, 0.3095], ["Mg", 0.426, 0.491, 0.3601], ["Mg", 0.8308, 0.9366, 0.2658], ["Nb", 0.4121, 0.7218, 0.5087], ["O", 0.0107, 0.3177, 0.9002], ["O", 0.7346, 0.9308, 0.0959], ["Mg", 0.1503, 0.9725, 0.7166], ["Nb", 0.7283, 0.5831, 0.8264], ["O", 0.8623, 0.1249, 0.0052], ["Mg", 0.3586, 0.1982, 0.9678], ["O", 0.0602, 0.8276, 0.7365], ["Mg", 0.1998, 0.5765, 0.9271], ["O", 0.9472, 0.2213, 0.386], ["O", 0.4215, 0.0004, 0.3426], ["O", 0.2161, 0.8811, 0.1864], ["Mg", 0.5654, 0.3138, 0.1532], ["Nb", 0.6963, 0.0836, 0.0578], ["O", 0.9857, 0.9635, 0.1625], ["Mg", 0.3303, 0.0165, 0.5116], ["O", 0.7956, 0.2572, 0.8236], ["O", 0.7861, 0.6671, 0.9585], ["Nb", 0.3191, 0.8831, 0.0231], ["O", 0.8462, 0.5282, 0.2149], ["O", 0.1049, 0.1476, 0.0672], ["O", 0.77, 0.0998, 0.2637], ["O", 0.4217, 0.8126, 0.129], ["Nb", 0.2469, 0.2708, 0.3763], ["O", 0.1539, 0.3961, 0.4263], ["O", 0.6993, 0.3217, 0.2886], ["O", 0.6004, 0.9619, 0.7126], ["Mg", 0.5841, 0.4188, 0.5837], ["O", 0.4209, 0.4039, 0.6208], ["Nb", 0.7805, 0.2191, 0.383], ["Mg", 0.9883, 0.3603, 0.4802], ["O", 0.2371, 0.7457, 0.9468], ["O", 0.196, 0.341, 0.1993], ["O", 0.7332, 0.4537, 0.6755], ["Nb", 0.4495, 0.0072, 0.7583], ["O", 0.7031, 0.273, 0.0476], ["O", 0.1482, 0.9409, 0.96], ["O", 0.6163, 0.0883, 0.9246], ["O", 0.0504, 0.6299, 0.8581], ["Nb", 0.9672, 0.8799, 0.5471]]}, "structure_after_r2scan": {"lattice_angstrom": [[11.35, 0.106, -0.142], [0.106, 11.755, 0.553], [-0.142, 0.553, 11.306]], "sites_fractional": [["O", 0.1233, 0.5641, 0.6758], ["O", 0.9221, 0.9521, 0.4238], ["O", 0.5085, 0.3121, 0.9629], ["O", 0.527, 0.4959, 0.266], ["Mg", 0.6319, 0.7346, 0.365], ["O", 0.3583, 0.3385, 0.449], ["O", 0.4273, 0.1647, 0.7992], ["Mg", 0.1498, 0.55, 0.2281], ["Nb", 0.1561, 0.3082, 0.0785], ["Mg", 0.3902, 0.2773, 0.6393], ["O", 0.2896, 0.5813, 0.5148], ["Mg", 0.8335, 0.5797, 0.5622], ["Mg", 0.9553, 0.5347, 0.03], ["O", 0.1084, 0.689, 0.0959], ["Mg", 0.5739, 0.1287, 0.5493], ["O", 0.7913, 0.3589, 0.4359], ["Mg", 0.0681, 0.8042, 0.2096], ["Nb", 0.4823, 0.6325, 0.1718], ["Mg", 0.5978, 0.2407, 0.8262], ["Mg", 0.3501, 0.8338, 0.2907], ["O", 0.6139, 0.5072, 0.8249], ["O", 0.9685, 0.519, 0.468], ["O", 0.2937, 0.5307, 0.8646], ["O", 0.6196, 0.7427, 0.8155], ["Mg", 0.1142, 0.6134, 0.5025], ["Nb", 0.0824, 0.7698, 0.9385], ["O", 0.1472, 0.4692, 0.08], ["O", 0.5756, 0.1155, 0.1154], ["O", 0.6334, 0.6955, 0.1873], ["O", 0.3968, 0.1164, 0.5795], ["O", 0.9644, 0.8576, 0.004], ["Mg", 0.4371, 0.7336, 0.8559], ["O", 0.939, 0.2901, 0.6103], ["Nb", 0.7677, 0.2991, 0.6118], ["Nb", 0.9171, 0.6195, 0.3236], ["O", 0.0845, 0.6677, 0.3324], ["Nb", 0.0285, 0.0158, 0.0432], ["Mg", 0.0016, 0.6611, 0.7309], ["O", 0.2103, 0.097, 0.3732], ["O", 0.226, 0.3577, 0.6745], ["O", 0.0926, 0.9793, 0.5743], ["O", 0.7488, 0.1603, 0.5225], ["O", 0.4572, 0.7044, 0.3415], ["O", 0.4306, 0.9087, 0.8868], ["O", 0.5807, 0.7693, 0.5433], ["Mg", 0.7684, 0.7642, 0.1008], ["Nb", 0.284, 0.5238, 0.7018], ["O", 0.4604, 0.6037, 0.0064], ["O", 0.5839, 0.1372, 0.3755], ["O", 0.5899, 0.2749, 0.6397], ["O", 0.9841, 0.3161, 0.0586], ["O", 0.8263, 0.6403, 0.7213], ["Nb", 0.8755, 0.309, 0.9251], ["Mg", 0.0426, 0.0854, 0.4294], ["Nb", 0.5754, 0.028, 0.2701], ["O", 0.3062, 0.9363, 0.6905], ["Nb", 0.0942, 0.2642, 0.6931], ["O", 0.1228, 0.2356, 0.511], ["O", 0.2445, 0.2958, 0.9535], ["O", 0.347, 0.0527, 0.0455], ["O", 0.5166, 0.5555, 0.51], ["Mg", 0.6637, 0.8439, 0.6707], ["Mg", 0.461, 0.4636, 0.8967], ["O", 0.8236, 0.8971, 0.6519], ["Mg", 0.2624, 0.0691, 0.208], ["O", 0.3913, 0.669, 0.696], ["O", 0.1427, 0.1251, 0.7505], ["O", 0.3174, 0.5834, 0.2077], ["O", 0.3286, 0.8309, 0.4684], ["O", 0.9737, 0.722, 0.5494], ["O", 0.6639, 0.8982, 0.3267], ["O", 0.8427, 0.461, 0.9135], ["O", 0.8827, 0.7672, 0.2431], ["O", 0.7604, 0.6127, 0.3967], ["Mg", 0.6819, 0.4638, 0.3398], ["Mg", 0.3978, 0.5062, 0.3919], ["Mg", 0.8352, 0.9326, 0.2717], ["Nb", 0.4321, 0.7034, 0.5276], ["O", 0.0136, 0.3057, 0.827], ["O", 0.7432, 0.9283, 0.0932], ["Mg", 0.1474, 0.9606, 0.7466], ["Nb", 0.7261, 0.6176, 0.8496], ["O", 0.8981, 0.0997, 0.9746], ["Mg", 0.3852, 0.1984, 0.959], ["O", 0.0508, 0.8203, 0.7608], ["Mg", 0.2633, 0.593, 0.0215], ["O", 0.9362, 0.2092, 0.355], ["O", 0.4191, 0.9904, 0.2825], ["O", 0.218, 0.897, 0.1756], ["Mg", 0.6059, 0.2901, 0.1054], ["Nb", 0.7243, 0.0765, 0.0267], ["O", 0.9915, 0.965, 0.1945], ["Mg", 0.2815, 0.9907, 0.5162], ["O", 0.7785, 0.2661, 0.7855], ["O", 0.7961, 0.6498, 0.9937], ["Nb", 0.3193, 0.9016, 0.0229], ["O", 0.924, 0.5264, 0.2063], ["O", 0.1254, 0.1308, 0.0919], ["O", 0.7654, 0.0923, 0.2408], ["O", 0.4176, 0.803, 0.122], ["Nb", 0.2304, 0.271, 0.3833], ["O", 0.1315, 0.3958, 0.3314], ["O", 0.6909, 0.3221, 0.248], ["O", 0.573, 0.9863, 0.6673], ["Mg", 0.5729, 0.4692, 0.6545], ["O", 0.424, 0.4212, 0.7187], ["Nb", 0.771, 0.2077, 0.3508], ["Mg", 0.9784, 0.3527, 0.4353], ["O", 0.2619, 0.7576, 0.9354], ["O", 0.2665, 0.2573, 0.21], ["O", 0.738, 0.4543, 0.6194], ["Nb", 0.4337, 0.0183, 0.7401], ["O", 0.7451, 0.2491, 0.0196], ["O", 0.1537, 0.9484, 0.9384], ["O", 0.647, 0.0788, 0.8883], ["O", 0.0285, 0.6289, 0.8985], ["Nb", 0.9575, 0.879, 0.5737]]}, "run_times": ["r²SCAN and HSE06 on the channel's crystal in our DFT code (4 atoms): 11 s on 16 vCPUs (Intel Xeon).", "melt, quench and vibrations of the glass with PET-MAD, 6 runs (117 atoms): 2,154 to 2,867 s each on 4 vCPUs (AMD EPYC).", "r²SCAN relaxation of the glass in our DFT code, 6 runs (117 atoms): 114 to 798 s each on 16 vCPUs (AMD EPYC, Intel Xeon).", "levels of the glass in our DFT code, once with HSE06 and twice with dielectric-dependent PBE0, 6 runs (117 atoms): 265 to 1,353 s each on 16 vCPUs (AMD EPYC, Intel Xeon).", "melt and quench of the insulator on the channel with PET-MAD, 10 runs (294 atoms): 858 to 2,534 s each on 16 vCPUs (AMD EPYC, Intel Xeon).", "r²SCAN relaxation of the stack in our DFT code, 10 runs (384 atoms): 367 to 1,174 s each on 16 vCPUs (AMD EPYC, Intel Xeon)."]}